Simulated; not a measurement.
{"formula": "LiN3", "space_group": "C2/m", "property": "spin–orbit splittings at the band edges", "method": {"name": "r²SCAN with spin–orbit coupling", "program": "dft", "known_error": "In our tests on 11 semiconductors with no atom heavier than tellurium, r²SCAN's split-off energies were typically 5% under the measured ones (in Carrier and Wei, arXiv:cond-mat/0403409), while its gaps are usually too narrow, and its spin splittings have had only one test against measurement (Sakano et al., arXiv:1205.3005)."}, "notes": ["The bands, and so the gap, were made self-consistent with spin–orbit coupling, with no atom moved.", "The crystal has an inversion, which with time reversal keeps every level twofold, so no band's spins are split.", "Coordinates of k are in the reciprocal axes of the conventional cell.", "The remaining notes are on the crystal's structure and ground state.", "r²SCAN makes azides too stable beside N₂. So an azide can seem stable though the real one would release energy by giving off N₂.", "The gap in r²SCAN is typically 20 to 30% too narrow, by our tests."], "values": {"r²SCAN_gap_without_the_coupling_eV": 4.14, "r²SCAN_gap_with_the_coupling_eV": 4.14, "valence_top_at": "near k = (0.06, 0, 0.44)", "conduction_bottom_at": "zone-boundary point k = (1, 0, −0.5)", "valence_spin_splitting_meV": 0, "valence_spin_splitting_coefficient_α_eV_Å": 0, "conduction_spin_splitting_meV": 0, "conduction_spin_splitting_coefficient_α_eV_Å": 0}, "structure": {"cell": {"a": 5.541, "b": 3.296, "c": 4.849, "beta": 105.03}, "sites": [["Li", "2a", 0, 0, 0], ["N", "2d", 0, 0.5, 0.5], ["N", "4i", 0.3849, 0, 0.2605]], "relaxed_in": "r²SCAN", "starting_structure": "a calculated one from the Materials Project"}, "ground_state": {"method": "r²SCAN", "program": "dft", "energy_above_hull_meV_per_atom": 52, "magnetic_order": "none"}, "notes_on_the_results": {"notes": ["Without the coupling, neither edge is a threefold level that lies clear of the other bands, so no split-off energy is given."]}, "run_times": {"this_property": ["r²SCAN+SOC single point with band energies (4 atoms, 196 k-points, with a search for the band edges over many further k-points): 5 s on 4 vCPUs (AMD EPYC)."]}}